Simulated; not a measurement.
{"formula": "Mg2Si", "space_group": "Fm-3m", "property": "point defect", "of": {"defect": "Al on Mg's site"}, "method": {"name": "HSE06 supercell at one k-point, with the atoms relaxed from where r²SCAN left them after a search in PBEsol, and corrected for its size, with r²SCAN's changes of energy in a larger supercell of 108 atoms", "program": "VASP 6.6.1, with our DFT code for the band gap and the permittivities, and pydefect 0.10.1 for the correction", "known_error": "Twenty donors' levels were 0.13 eV from measured ones on average, but the eight deeper than 0.1 eV were 0.3 off and the worst 1.2; those tests had no larger supercell and no relaxation in the hybrid."}, "notes": ["Charges from +1 to −1 were calculated, in a supercell of 48 atoms whose images lie 11.0 Å apart. There, at one mean-value k-point, away from Γ, VASP relaxed eight defect structures with PBEsol, and then, with r²SCAN, the best at each charge that the defect held. A relaxation stops, often at its first step in the second functional, once it is predicted to gain under 4 meV more in the first or 8 meV in the second, and that gain is counted. One that runs out of steps may have up to 50 meV left. The size correction (after Kumagai and Oba) uses a static permittivity of 19.7.", "A DX centre isn't ruled out, since the search has missed that deep state of charge −1 in other such donors. Only the nearest neighbours are listed, so longer bonds may be left out.", "A shallow level's depth isn't the hybrid's own, since the model takes its mass and permittivity from the study in r²SCAN."], "caution": "Some of these results are doubtful; see the notes after them.", "structure": {"cell": {"a": 6.338}, "sites": [["Mg", "8c", 0.25, 0.25, 0.25], ["Si", "4a", 0, 0, 0]], "relaxed_in": "r²SCAN", "starting_structure": "a measured one from the Crystallography Open Database"}, "values": {"host_band_gap_eV": 0.56, "stable_charges": [1, 0], "further_charges_may_be_stable": true, "transition_levels": [{"charges": "+1/0", "above_valence_band_eV": 0.56, "below_conduction_band_eV": 0.0, "kind": "shallow donor"}]}, "ground_state": {"method": "r²SCAN", "program": "our DFT code", "energy_above_hull_meV_per_atom": 0, "magnetic_order": "none"}, "notes_on_the_results": {"notes": ["VASP then relaxed the perfect cell and two of the defect's structures in HSE06, on the same lattice. The perfect cell's atoms hardly moved. The valence-band top is the perfect cell's highest level, moved by r²SCAN's step from its k-point to the true top, and the gap of 0.6 eV is HSE06's by our DFT code.", "With r²SCAN, VASP also relaxed the states that are stable or nearly so in a larger supercell, of 108 atoms whose images lie 14.2 Å apart, and corrected them likewise. That changed their energies by −0.03 eV at +1. HSE06 wasn't run in that cell, and its energies at those charges are given the same changes.", "As the Fermi level rises through the gap, the defect's charge goes from +1 to 0. (+1/0) is shallow: no deeper state of its electron was found, and a hydrogen-like model with a calculated band mass of 0.28 free-electron masses binds it by under 0.01 eV. No negative state was found to be stable in the gap.", "Counting from the valence-band top, the study from r²SCAN's energies, in the same gap, has (+1/0) shallow, under 0.01 eV from the conduction-band bottom by a hydrogen-like model.", "At a charge of +1, it has 4 Si at 2.64 Å and 6 Mg at 3.18 Å, where Mg had 4 Si at 2.74 Å and 6 Mg at 3.17 Å.", "In HSE06 some of the charge is in a band at a charge of 0, so that state is left out.", "The defect's own relaxation in HSE06 gained 0.00 eV at +1.", "These further numbers aren't settled. A state at a charge of 0 isn't counted, since some of the charge is in a band. If it is counted, then by HSE06's own states, at +1 and 0, (+1/0) lies 0.17 eV inside the conduction band. The energy of so spread an electron depends on the cell. At its one k-point, the perfect crystal's lowest empty level lies 0.46 eV above the conduction-band bottom, and the electron gains up to 0.13 eV by exchange with itself.", "The remaining notes are on the crystal's structure and ground state.", "In r²SCAN, a gap as narrow as this crystal's is often half the real one, or less."]}, "run_times": {"this_property": ["Our DFT code, r²SCAN single point (3 atoms, 5×5×5 k-mesh): 4 s on 4 vCPUs (AMD EPYC).", "Our DFT code, HSE06 single point with band energies (3 atoms, 6×6×6 k-mesh, bands at 1 k-point): 7 s on 16 vCPUs (AMD EPYC).", "Our DFT code, r²SCAN single point with band energies (3 atoms, 7×7×7 k-mesh, bands at 4 k-points): 4 s on 4 vCPUs (AMD EPYC).", "Our DFT code, r²SCAN DFPT Γ-point phonons, permittivity and Born charges with their ground state (3 atoms, 6×6×6 k-mesh, 9×9×9 k-mesh for the density and further k-points of its own for the field's response): 16 s on 4 vCPUs (AMD EPYC).", "pydefect, finite-size charge corrections, 9 runs: 2 to 3 s each on 4 vCPUs (AMD EPYC), summing to 24 s.", "Its runs, timed or not, include those on the perfect crystal, and the semilocal search for the defect's structures."]}}